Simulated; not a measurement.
{"formula": "Dy2Mn3Si5", "space_group": "P4/mnc", "property": "electric field gradients and quadrupole couplings", "method": {"name": "r²SCAN", "program": "our DFT code", "known_error": "In our tests on 74 crystals, none a known magnet or with a U, 83 quadrupole couplings lay typically 10% from the measured ones, but small ones can be far off, and in four salts with nearly degenerate d orbitals Fe's Mössbauer splittings were mostly 1.6 to 3 times too large."}, "notes": ["The gradients are for atoms at rest. Vzz is the tensor's principal value of largest size. A coupling is the size of eQVzz/h, for the isotope's tabulated quadrupole moment Q (Stone, IAEA, INDC(NDS)-0833, 2021). A site's number counts its element's sites in the structure's order.", "In our tests on five metals of lanthanides with 4f in the core, each relaxed in both codes, our DFT code's and VASP's gradients at atoms other than the lanthanide and Pt differed by up to a quarter, and small ones and their asymmetries by more.", "Any hyperfine field from the 4f moments of Dy is left out.", "The remaining notes are on the crystal's structure and ground state.", "Dy is calculated as trivalent, with its 4f electrons held in the core, so their moment and levels are left out. Its PAW file is pslibrary's, regenerated with an added f projector that was set by agreement with VASP.", "r²SCAN can give a metal moments that are too large, or that the real one lacks, and can choose the wrong order."], "caution": "Some of these results are doubtful; see the notes after them.", "values": {"sites": {"Dy": {"Vzz_1e21_V_per_m2": null}, "Mn1": {"Vzz_1e21_V_per_m2": -2.1, "asymmetry": 0.69, "Vzz_axis": "at right angles to c", "isotope": "55Mn", "quadrupole_coupling_size_MHz": 16.8, "highest_NQR_line_MHz": 4.67}, "Mn2": {"Vzz_1e21_V_per_m2": -3.12, "asymmetry": 0.61, "Vzz_axis": "at right angles to c (towards a neighbouring Si)", "isotope": "55Mn", "quadrupole_coupling_size_MHz": 24.9, "highest_NQR_line_MHz": 7.01}, "Si1": {"Vzz_1e21_V_per_m2": 3.18, "asymmetry": 0.0}, "Si2": {"Vzz_1e21_V_per_m2": 3.35, "asymmetry": 0.33}, "Si3": {"Vzz_1e21_V_per_m2": -4.49, "asymmetry": 0.26}}}, "structure": {"cell": {"a": 10.608, "c": 5.49}, "sites": [["Dy", "8h", 0.0742, 0.2402, 0], ["Mn", "4d", 0, 0.5, 0.25], ["Mn", "8h", 0.3612, 0.6178, 0], ["Si", "4e", 0, 0, 0.227], ["Si", "8g", 0.1753, 0.6753, 0.25], ["Si", "8h", 0.1823, 0.4795, 0]], "relaxed_in": "r²SCAN", "starting_structure": "a calculated one from the Materials Project"}, "ground_state": {"method": "r²SCAN", "program": "our DFT code", "energy_above_hull_meV_per_atom": 0, "magnetic_order_without_4f_moments": "ferrimagnetic", "kind_of_order_is_decided_in_this_method": false}, "notes_on_the_results": {"notes": ["In 10²¹ V/m², Vzz comes out as +12.0 (asymmetry 0.62) at Dy. That isn't given as a value, since the 4f electrons are frozen as a round shell, which leaves out their own gradient.", "By Löwdin's projections, Mn1's d orbitals hold 5.98 electrons, and dxy + dx²−y² − (dxz + dyz)/2 − dz² is −0.09, with z along the axis of Vzz; Mn2's d orbitals hold 5.92 electrons, and dxy + dx²−y² − (dxz + dyz)/2 − dz² is −0.10, with z along the axis of Vzz. These counts move charge from anions to cations, so they compare only between sites with like neighbours, and to about 0.03 electron. A positive imbalance makes Vzz more positive, but uneven p orbitals, which aren't counted, often outweigh it.", "At Si1, Si2 and Si3, a coarser mesh of k-points may change the gradient by up to a quarter, or by 0.04 × 10²¹ V/m² where it is small.", "The gradients are those of the magnetic state, whose order, uneven filling of the orbitals or slight distortion can give a site a gradient or an asymmetry that the structure's symmetry forbids. Where it makes a site's atoms differ, the largest is given. Vzz runs from −3.12 to −2.78 at Mn2, from +10.1 to +12.0 at Dy, from +2.44 to +3.18 at Si1 and from −4.49 to −3.83 at Si3. An NQR line leaves out the hyperfine field of that order, which would split it.", "The remaining notes are on the crystal's structure and ground state.", "Learned potentials relaxed some other structures of this formula and put them higher, and DFT didn't calculate them, so one may still be lower.", "The magnetic order is undecided, since the lowest states are too close to rank with confidence.", "In its magnetic order, a distortion shifts atoms by up to 0.07 Å, which is averaged out in the structure that is given."]}, "run_times": {"this_property": ["Our DFT code, r²SCAN single point with electric field gradients, 2 runs (40 atoms, spin-polarised): 94 s (80 k-points) and 2.2 min (160 k-points) on 16 vCPUs (AMD EPYC).", "Our DFT code, r²SCAN single point (40 atoms, 192 k-points, spin-polarised): 2.9 min on 16 vCPUs (AMD EPYC).", "Together these used 1.8 vCPU-hours."]}}